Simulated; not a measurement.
{"formula": "Co3Pt7", "space_group": "C2/m", "property": "electric field gradients and quadrupole couplings", "method": {"name": "r²SCAN", "program": "our DFT code", "known_error": "In our tests on 74 crystals, none a known magnet or with a U, 83 quadrupole couplings lay typically 10% from the measured ones, but small ones can be far off, and in four salts with nearly degenerate d orbitals Fe's Mössbauer splittings were mostly 1.6 to 3 times too large."}, "notes": ["The gradients are for atoms at rest. Vzz is the tensor's principal value of largest size. A coupling is the size of eQVzz/h, for the isotope's tabulated quadrupole moment Q (Stone, IAEA, INDC(NDS)-0833, 2021). A site's number counts its element's sites in the structure's order. The gradients are calculated with harder PAW data than usual, which can change the gradients at elements other than Pt by about a tenth.", "Spin–orbit coupling is left out, which can move the gradients at and beside Pt. In our tests it moved some heavy elements' by next to nothing, and Bi's in Bi₂Se₃ by over half.", "The gradients are those of the magnetic state, whose order, uneven filling of the orbitals or slight distortion can give a site a gradient or an asymmetry that the structure's symmetry forbids. Where it makes a site's atoms differ, the largest is given. An NQR line leaves out the hyperfine field of that order, which would split it.", "The remaining notes are on the crystal's structure and ground state.", "r²SCAN puts the magnetic metals Cr, Fe and Co too low in energy beside many of their compounds, so one that has been made can seem unstable, most of all where that element is among its competing phases.", "r²SCAN can give a metal moments that are too large, or that the real one lacks, and can choose the wrong order."], "caution": "Some of these results are doubtful; see the notes after them.", "structure": {"cell": {"a": 13.893, "b": 3.836, "c": 5.45, "beta": 101.13}, "sites": [["Co", "2a", 0, 0, 0], ["Co", "4i", 0.2045, 0, 0.5971], ["Pt", "2c", 0, 0, 0.5], ["Pt", "4i", 0.2016, 0, 0.1078], ["Pt", "4i", 0.3966, 0, 0.6945], ["Pt", "4i", 0.4007, 0, 0.199]], "relaxed_in": "r²SCAN", "starting_structure": "a calculated one from the Alexandria database"}, "values": {"sites": {"Co1": {"Vzz_1e21_V_per_m2": -1.92, "asymmetry": 0.45, "isotope": "59Co", "quadrupole_coupling_size_MHz": 19.5, "highest_NQR_line_MHz": 4.1}, "Co2": {"Vzz_1e21_V_per_m2": -3.63, "asymmetry": 0.2, "isotope": "59Co", "quadrupole_coupling_size_MHz": 36.9, "highest_NQR_line_MHz": 7.87}}}, "ground_state": {"method": "r²SCAN", "program": "our DFT code", "energy_above_hull_meV_per_atom": 22, "magnetic_order": "ferromagnetic"}, "notes_on_the_results": {"notes": ["By Löwdin's projections, Pt1's d orbitals hold 8.98 electrons, and dxy + dx²−y² − (dxz + dyz)/2 − dz² is +0.08, with z along the axis of Vzz; Pt3's d orbitals hold 8.99 electrons, and dxy + dx²−y² − (dxz + dyz)/2 − dz² is +0.07, with z along the axis of Vzz; Pt4's d orbitals hold 9.00 electrons, and dxy + dx²−y² − (dxz + dyz)/2 − dz² is +0.06, with z along the axis of Vzz. These counts move charge from anions to cations, so they compare only between sites with like neighbours, and to about 0.03 electron. A positive imbalance makes Vzz more positive, but uneven p orbitals, which aren't counted, often outweigh it.", "The gradient at Pt1, Pt2, Pt3 and Pt4 is what is left of large parts that cancel. In our repeats of gradients over 0.3 × 10²¹ V/m² that passed our other checks, our DFT code's and VASP's sizes differed by over a quarter at 3 of 36 sites of Pd and 12 of 55 of Pt.", "At Co1 and Co2, a coarser mesh of k-points may change the gradient by up to a quarter, or by 0.04 × 10²¹ V/m² where it is small."]}, "run_times": {"this_property": ["Our DFT code, r²SCAN single point with electric field gradients (10 atoms, 3,240 k-points, spin-polarised, 800 eV cutoff): 9.1 min on 32 vCPUs (AMD EPYC).", "Our DFT code, r²SCAN single point with electric field gradients (10 atoms, 1,440 k-points, spin-polarised, 800 eV cutoff): 5.7 min on 16 vCPUs (AMD EPYC).", "Our DFT code, r²SCAN single point (10 atoms, 960 k-points, spin-polarised): 7.6 min on 16 vCPUs (Intel Xeon).", "Together these used 8.4 vCPU-hours."]}}